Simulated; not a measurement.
{"formula": "RbMgUTe3", "space_group": "P2_1/m", "property": "effective masses", "method": {"name": "r²SCAN+rVV10 without spin–orbit coupling or phonons, as the bare bands' conductivity masses, averaged over each edge's carriers at 300 K", "program": "The DFT code and BoltzTraP2 26.3.1", "known_error": "We have no test on magnets or on f bands, whose masses depend strongly on the functional."}, "notes": ["A carrier's mass is the harmonic mean over directions.", "The distance to the next band is the least at one k-point, among the states within 0.1 eV of the edge.", "A density-of-states mass is that of one band with both spins which would hold as many carriers.", "The moments are held in their order, which a real crystal may have lost at 300 K. Another order, even of nearly the same energy, can halve or double a heavy mass.", "Values are capped at 50 mₑ. A heavier mass is only rough, and the interpolation's noise can make it far too light.", "In reality an actinide's 5f bands are much changed by spin–orbit coupling and by correlation, which are left out, so the figures for any edge that is made of them are only a rough guide.", "Coordinates of k are in the reciprocal axes of the conventional cell.", "The remaining notes are on the crystal's structure and ground state.", "A partly filled 5f shell has several states in r²SCAN, and a calculation can end in one that is up to 0.1 eV per atom above the lowest, with another gap and another ranking of the magnetic orders.", "The ground state's moments on uranium are the spins alone, without the orbital moments that spin–orbit coupling brings. The real moments on uranium, and their order, may be quite different, or they may vanish.", "Spin–orbit coupling, which is left out, splits the 5f bands of uranium, and may change the band gap markedly.", "r²SCAN+rVV10 can choose the wrong magnetic order, or give one to a crystal that really has none."], "caution": "Some of these results are doubtful; see the notes after them.", "values": {"electron_mass_mₑ": 0.44, "electron_masses_by_direction_mₑ": {"along b": 0.2, "at 2° from a": 0.65, "at 2° from the normal to the ab plane": 5.1}, "electron_density_of_states_mass_mₑ": 0.45, "effective_density_of_conduction_states_at_300_K_per_cm3": 7.6e+18, "conduction_bottom_at": "Γ", "distance_to_the_next_conduction_band_of_its_spin_eV": 0.35, "distance_to_the_conduction_bottom_of_the_other_spin_eV": 0.48, "hole_mass_mₑ": 1.8, "hole_masses_by_direction_mₑ": {"along b": 0.6, "at 16° from [101]": "over 50", "at 11° from [10−1]": "over 50"}, "hole_density_of_states_mass_mₑ": 3.3, "effective_density_of_valence_states_at_300_K_per_cm3": 1.5e+20, "valence_top_at": "zone-boundary point k = (0.5, 0, 0)", "distance_to_the_next_valence_band_of_its_spin_eV": 0.0, "distance_to_the_valence_top_of_the_other_spin_eV": 1.62}, "structure": {"cell": {"a": 9.802, "b": 4.6, "c": 10.634, "beta": 106.69}, "sites": [["Rb", "2e", 0.2097, 0.25, 0.2409], ["Mg", "2e", 0.0851, 0.25, 0.609], ["U", "2e", 0.6735, 0.25, 0.1356], ["Te", "2e", 0.1034, 0.25, 0.871], ["Te", "2e", 0.5339, 0.25, 0.8311], ["Te", "2e", 0.791, 0.25, 0.465]], "relaxed_in": "r²SCAN+rVV10", "starting_structure": "a calculated one from the Alexandria database"}, "ground_state": {"method": "r²SCAN+rVV10", "program": "dft", "energy_above_hull_meV_per_atom": 30, "magnetic_order": "ferromagnetic"}, "notes_on_the_results": {"notes": ["Holes, whose edge lies at the zone-boundary point k = (0.5, 0, 0): 0.60 mₑ along b, 89 at 16° from [101] and 340 at 11° from [10−1], with a harmonic mean of 1.78. Their density-of-states mass, that of one band with both spins which would hold as many carriers as all their valleys do, is 3.34 mₑ. At the edge's own wavevector, the next band of its spin lies 0.07 eV lower. Among the states within 0.1 eV of the edge, that vertical distance falls to zero. The other spin's edge lies about 1.62 eV lower.", "HSE06 puts the valence top at zone-boundary point k = (0, 0, 0.5), so the holes' masses may differ from these.", "The gap of these bands, 0.38 eV, is well under HSE06's, 0.89, so a light band's mass is probably too light.", "The remaining notes are on the crystal's structure and ground state.", "The gap depends on the magnetic order: on the k-points of the final runs in r²SCAN+rVV10, an order with opposed spins at +6.6 meV per U has a gap about 0.3 eV wider than the given order's.", "In r²SCAN+rVV10, a gap as narrow as this crystal's is often half the real one, or less."]}, "run_times": {"this_property": ["r²SCAN+rVV10 single point with band energies, 6 runs (12 atoms, 80 k-points, spin-polarised): from 8.1 min (bands at 257 k-points) to 15 min (bands at 320 k-points) on 16 vCPUs, summing to 70 min.", "BoltzTraP2, band interpolation and Boltzmann transport (12 atoms, 9 bands, 710 irreducible k-points): 17 s on 4 vCPUs (AMD EPYC).", "Together these used 19 vCPU-hours."]}}